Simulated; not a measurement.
{"formula": "MnRhP2", "space_group": "Pmc2_1", "property": "electric field gradients and quadrupole couplings", "method": {"name": "r²SCAN", "program": "dft", "known_error": "In our tests on 74 crystals, none a known magnet or with a U, 83 quadrupole couplings lay typically 10% from the measured ones, but small ones can be far off, and in four salts with nearly degenerate d orbitals Fe's Mössbauer splittings were mostly 1.6 to 3 times too large."}, "notes": ["The gradients are for atoms at rest. Vzz is the tensor's principal value of largest size. A coupling is the size of eQVzz/h, for the isotope's tabulated quadrupole moment Q (Stone, IAEA, INDC(NDS)-0833, 2021). A site's number counts its element's sites in the structure's order.", "The gradients are those of the magnetic state, whose order, uneven filling of the orbitals or slight distortion can give a site a gradient or an asymmetry that the structure's symmetry forbids. Where it makes a site's atoms differ, the largest is given. An NQR line leaves out the hyperfine field of that order, which would split it.", "The remaining notes are on the crystal's structure and ground state.", "r²SCAN can give a metal moments that are too large, or that the real one lacks, and can choose the wrong order."], "caution": "Some of these results are doubtful; see the notes after them.", "structure": {"cell": {"a": 3.372, "b": 5.919, "c": 5.367}, "sites": [["Mn", "2a", 0, 0.0405, 0], ["Rh", "2b", 0.5, 0.4409, 0.0017], ["P", "2a", 0, 0.3235, 0.3095], ["P", "2b", 0.5, 0.1646, 0.6992]], "relaxed_in": "r²SCAN", "starting_structure": "a guess, made by putting other elements into another crystal's structure, and relaxing or resizing it with learned potentials"}, "values": {"sites": {"Mn": {"Vzz_1e21_V_per_m2": -2.96, "asymmetry": 0.79, "Vzz_axis": "at 73° to its shortest bond (to P)", "isotope": "55Mn", "quadrupole_coupling_size_MHz": 23.6, "highest_NQR_line_MHz": 6.46}, "Rh": {"Vzz_1e21_V_per_m2": -0.77, "asymmetry": 0.83}, "P1": {"Vzz_1e21_V_per_m2": -3.22, "asymmetry": 0.14}, "P2": {"Vzz_1e21_V_per_m2": 5.6, "asymmetry": 0.41}}}, "ground_state": {"method": "r²SCAN", "program": "dft", "energy_above_hull_meV_per_atom": 72, "magnetic_order": "antiferromagnetic"}, "notes_on_the_results": {"notes": ["By Löwdin's projections, Mn's d orbitals hold 5.87 electrons, and dxy + dx²−y² − (dxz + dyz)/2 − dz² is −0.09, with z along the axis of Vzz. These counts move charge from anions to cations, so they compare only between sites with like neighbours, and to about 0.03 electron. A positive imbalance makes Vzz more positive, but uneven p orbitals, which aren't counted, often outweigh it.", "At Rh, P1 and P2, a coarser mesh of k-points may change the gradient by up to a quarter, or by 0.04 × 10²¹ V/m² where it is small.", "Where the asymmetry is near 1, Vzz's sign and axis say little."]}, "run_times": {"this_property": ["r²SCAN single point with electric field gradients, 2 runs (16 atoms, spin-polarised): 48 s (420 k-points) and 93 s (864 k-points) on 16 vCPUs (AMD EPYC).", "r²SCAN single point (16 atoms, 480 k-points, spin-polarised): 66 s on 16 vCPUs (AMD EPYC).", "Together these used 55 vCPU-minutes."]}}